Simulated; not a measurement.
{"formula": "SiC", "space_group": "F-43m", "property": "point defect", "of": {"defect": "Na on Si's site"}, "method": {"name": "DD-RSH-CAM supercell at one k-point, with the atoms relaxed from where r²SCAN left them after a search in PBEsol, and corrected for its size, with r²SCAN's changes of energy in a larger supercell of 144 atoms", "program": "VASP 6.6.1, with our DFT code for the band gap and the permittivities, and pydefect 0.10.1 for the correction", "known_error": "This sort of defect wasn't checked systematically, but donors' levels deeper than 0.1 eV were 0.4 eV from measured ones on average, and anion vacancies' 0.2 eV; those tests had no larger supercell and no relaxation in the hybrid. This method failed a later check on impurities of many sorts, though it would have passed without the cases in Ge. It missed 6 of 24 measured levels, and we allowed at most a fifth. With each missed one put at a band edge, it was off by 19% of the gap on average, and a guess of mid-gap by 28%. That leaves out 82 more, which it hadn't settled or hadn't been run for. Of the 17 in hosts other than Ge it missed 3, and was off by 14%, against that guess's 25%."}, "notes": ["Each charge's spin was chosen at a k-point that splits degenerate levels, and in PBEsol unless another came close there, so a higher one may be the true one. Only the nearest neighbours are listed, so longer bonds may be left out.", "The remaining notes are on the crystal's structure and ground state.", "The gap in r²SCAN is typically 20 to 30% too narrow, by our tests."], "caution": "Some of these results are doubtful; see the notes after them.", "values": {"host_band_gap_eV": 2.46, "stable_charges": [0, -1, -2], "further_charges_may_be_stable": true, "transition_levels": [{"charges": "0/-1", "above_valence_band_eV": 1.91, "below_conduction_band_eV": 0.54}, {"charges": "-1/-2", "above_valence_band_eV": 2.19, "below_conduction_band_eV": 0.26}], "capture_of_a_carrier": {"charge_before": -1, "captures": "hole", "zero_phonon_line_eV": 1.91, "relaxation_energy_eV": 0.35, "mean_phonon_energy_meV": 76, "huang_rhys_factor": 4.6, "classical_barrier_to_nonradiative_capture_eV": 1.75, "emission_peak_if_radiative_eV": 1.56, "emission_width_at_300_K_eV": 0.4}}, "structure": {"cell": {"a": 4.356}, "sites": [["Si", "4a", 0, 0, 0], ["C", "4c", 0.25, 0.25, 0.25]], "relaxed_in": "r²SCAN", "starting_structure": "a measured one from the Crystallography Open Database"}, "ground_state": {"method": "r²SCAN", "program": "our DFT code", "energy_above_hull_meV_per_atom": 0, "magnetic_order": "none"}, "notes_on_the_results": {"notes": ["Charges from +3 to −3 were calculated, in a supercell of 72 atoms whose images lie 9.7 Å apart. There, at one mean-value k-point, away from Γ, VASP relaxed 27 defect structures with PBEsol, and then, with r²SCAN, the best at each charge that the defect held. A relaxation stops, often at its first step in the second functional, once it is predicted to gain under 4 meV more in the first or 8 meV in the second, and that gain is counted. One that runs out of steps may have up to 50 meV left. The size correction (after Kumagai and Oba) uses a static permittivity of 9.8.", "VASP then relaxed the perfect cell and seven of the defect's structures in DD-RSH-CAM, on the same lattice. The perfect cell's atoms hardly moved. The valence-band top is the perfect cell's highest level, moved by r²SCAN's step from its k-point to the true top, and the gap of 2.5 eV is DD-RSH-CAM's by our DFT code. DD-RSH-CAM's share of exact exchange falls from 100% at short range to 15% at long range, which is the inverse of the crystal's electronic permittivity, and is half way between at 0.3 Å.", "With r²SCAN, VASP also relaxed the states that are stable or nearly so in a larger supercell, of 144 atoms whose images lie 12.7 Å apart, and corrected them likewise. That changed their energies by −0.01 eV at 0, −0.01 eV at −1 and −0.10 eV at −2. DD-RSH-CAM wasn't run in that cell, and its energies at those charges are given the same changes.", "As the Fermi level rises through the gap, the defect's charge goes from 0 to −1, then −2. (0/−1) lies 1.91 eV above the valence-band top and 0.54 eV below the conduction-band bottom. (−1/−2) lies 2.19 eV above the valence-band top and 0.26 eV below the conduction-band bottom. No positive state was found to be stable in the gap.", "Counting from the valence-band top, the study from r²SCAN's energies, in HSE06's gap of 2.2 eV, has (0/−1) at 1.82 eV; (−1/−2) at 2.20 eV. That puts (0/−1) 0.41 eV and (−1/−2) 0.03 eV below HSE06's conduction-band bottom.", "At a charge of −2, with one unpaired electron and 59% of the atoms' spin on one C, it has 4 C at 2.18 Å, where Si had 4 C at 1.89 Å. At a charge of −1, with two unpaired electrons and 58% of the atoms' spin on two C, it has 4 C at 2.19 Å, where Si had 4 C at 1.89 Å. At a charge of 0, with three unpaired electrons and 69% of the atoms' spin on four C, it has 4 C at 2.20 Å, where Si had 4 C at 1.89 Å.", "In DD-RSH-CAM some of the charge is in a band at a charge of +2, so that state is left out.", "The defect's own relaxation in DD-RSH-CAM gained 0.02 eV at +3, 0.01 eV at 0, 0.01 eV at −1, 0.12 eV at −2 and 0.00 eV at −3.", "At a charge of −1 the defect can capture a hole from the valence-band top, which frees 1.91 eV. The atoms then move, by 0.9 amu^½ Å in mass-weighted distance, and give 0.35 eV to phonons, so the emission peaks at 1.56 eV. Of that relaxation, 0.11 eV is the correction for the cell's size, mostly for the ions' polarisation beyond it. The motion and its forces are only those within the cell. By the forces that set off that motion, the phonons' mean energy is 76 meV, and so the Huang–Rhys factor is 4.6. That makes the band 0.38 eV wide at half its height in the cold, and 0.40 eV at 300 K. The two states' parabolas cross 1.7 eV up, which is the classical barrier to capture without light. Any error in DD-RSH-CAM's gap passes into these energies. Stiff modes rule the phonons' mean energy, so the Huang–Rhys factor is a lower bound. This hybrid's light wasn't checked against measurement.", "That near the conduction-band bottom, and at so high a charge, (−1/−2) may not lie in the gap at all, given the error of the correction for the cell's size.", "These further numbers aren't settled. A state at a charge of +1 isn't counted, since a carrier is held only weakly or loosely, and a distortion that wasn't calculated might trap it. If it is counted, then by DD-RSH-CAM's own states, at +3, +2, +1, 0, −1, −2 and −3, (+1/0) lies 0.66 eV above the valence-band top.", "The closed shell at a charge of −3 didn't come out stable, but may be, since in r²SCAN the size correction and the valence-band top's move to HSE06's come to over two thirds of its level's height.", "The functionals r²SCAN, HSE06 and DD-RSH-CAM agree that this defect can turn negative (an acceptor level), and that it is stable at a charge of 0, −1 and −2. A level counts here however deep it is, and needn't dope the crystal. Further charges may be stable in each. Of the levels that can be compared, (−1/−2) differs most: r²SCAN, HSE06 and DD-RSH-CAM put it 99%, 89% and 89% of the way up their gaps, and differ by 10% of the gap. These results aren't independent: each hybrid starts from r²SCAN's structures and spins and tries no other charge, and r²SCAN takes HSE06's band edges.", "Across a series of dopants on Si's site in this crystal, r²SCAN, HSE06 and DD-RSH-CAM mostly agree on the trend of the levels that all three give as values. Among 16 dopants, 63 pairs of those levels have the same charges and lie at least 5% of the gap apart in some functional, and all three put 58 of these pairs in the same order. That leaves out any level that one of them doesn't settle, on which they may agree less. On whether a dopant can turn positive, negative, both or neither anywhere in the gap, they agree for 14 of the 20 whose stable charges all three give."]}, "run_times": {"this_property": ["Our DFT code, r²SCAN DFPT permittivity and Born charges with their ground state (2 atoms, 432 k-points, further k-points of its own for the field's response): 5 s on 4 vCPUs (Intel Xeon Platinum 8488C).", "Our DFT code, RPA@r²SCAN dielectric matrix at one q-point with its ground state (2 atoms, 16 k-points, 186 empty bands, 150 eV screening cutoff): 2 s on 4 vCPUs (Intel Xeon).", "Our DFT code, DD-RSH-CAM single point (2 atoms, 432 k-points): 3 s on 16 vCPUs (AMD EPYC).", "Our DFT code, DD-RSH-CAM's screened stand-in single point with band energies (2 atoms, 432 k-points, bands at 1 k-point): 5 s on 16 vCPUs (AMD EPYC).", "Our DFT code, r²SCAN single point (2 atoms, 432 k-points): 3 s on 4 vCPUs (AMD EPYC).", "Our DFT code, HSE06 single point with band energies (2 atoms, 432 k-points, bands at 1 k-point): 4 s on 16 vCPUs (AMD EPYC).", "Our DFT code, r²SCAN single point with band energies (2 atoms, 10×10×10 k-mesh, bands at 4 k-points): 3 s on 4 vCPUs (AMD EPYC).", "Our DFT code, r²SCAN DFPT Γ-point phonons, permittivity and Born charges with their ground state (2 atoms, 432 k-points, further k-points of its own for the field's response): 5 s on 4 vCPUs (AMD EPYC).", "pydefect, finite-size charge corrections, 39 runs: 1 to 3 s each on 4 vCPUs (AMD EPYC), summing to 86 s.", "Its runs, timed or not, include those on the perfect crystal, and the semilocal search for the defect's structures."]}}